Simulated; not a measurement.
{"formula": "Ca5Au6Zn", "space_group": "Immm", "property": "relaxed structure and formation energy", "method": {"name": "r²SCAN", "program": "dft", "known_error": "On alloys and other crystals with few anions or none in our tests, it missed measured formation enthalpies by 0.05 eV per atom and volumes by 1.5% on average. Its competing phases and elements may have used any of our builds. Put on one zero, their energies agreed within 0.13 meV per atom in nine of ten, but about one magnetic run in fifty ended in another state."}, "notes": ["The values with spin–orbit coupling rest on a further run, with no atom moved. All the others leave it out.", "The hull is built from a list of measured and predicted phases of these elements, in the same method. Most of those were relaxed by a learned potential and then loosely by DFT, which in a few left the potential's cell as it was.", "In our tests the cohesive energies of 22 transition metals missed by 0.4 eV per atom on average, and a compound carries its elements' errors in proportion.", "The states at the Fermi level are averaged over about 0.1 eV.", "A label such as Ca1 counts that element's sites, in the structure's order.", "The formation energy is relative to fcc Ca, fcc Au and hcp Zn.", "Our list of phases has no other structure of this formula, so none was compared."], "values": {"formation_energy_eV_per_atom": -0.707, "energy_above_hull_meV_per_atom": 84, "cohesive_energy_eV_per_atom": 3.41, "band_gap_eV": 0.0, "states_at_fermi_level_per_eV_per_atom": 0.52, "unenhanced_sommerfeld_coefficient_mJ_per_K2_per_mol_of_atoms": 1.22, "density_g_per_cm3": 9.04, "volume_Å3_per_atom": 22.15, "magnetic_order": "none", "formation_energy_with_spin_orbit_eV_per_atom": -0.711, "band_gap_with_spin_orbit_eV": 0.0, "states_at_fermi_level_with_spin_orbit_per_eV_per_atom": 0.51, "dimensions_of_bonding": 3, "is_polar": false, "nearest_neighbours_Å": {"Au–Zn": 2.76, "Ca–Au": 2.98}, "neighbours": {"Ca1": "8 Au (4 at 2.98 and 4 at 3.18 Å), 4 Ca at 3.52 Å and 2 Zn at 3.53 Å", "Ca2": "8 Au (4 at 3.00, 2 at 3.05 and 2 at 3.24 Å) and 4 Ca (2 at 3.48 and 2 at 3.54 Å)", "Ca3": "8 Au (2 at 3.12, 2 at 3.16 and 4 at 3.20 Å) and 6 Ca (2 at 3.48, 2 at 3.52 and 2 at 3.54 Å)", "Au1": "2 Zn at 2.99 Å, 6 Ca (2 at 3.05, 2 at 3.12 and 2 at 3.18 Å) and 5 Au (1 at 3.21 and 4 at 3.39 Å)", "Au2": "1 Zn at 2.76 Å, 7 Ca at 2.98 to 3.24 Å and 3 Au (1 at 3.18 and 2 at 3.39 Å)", "Zn": "8 Au (4 at 2.76 and 4 at 2.99 Å) [cube]"}, "lowest_mixture_of_other_formulas": [{"formula": "Ca2Au3Zn", "space_group": "Cm", "share_of_atoms": 0.5, "formation_energy_eV_per_atom": -0.729, "structure_is_from": "OQMD"}, {"formula": "CaAu", "space_group": "P2_1/m", "share_of_atoms": 0.5, "formation_energy_eV_per_atom": -0.853, "structure_is_by_analogy": true}], "energy_above_that_mixture_meV_per_atom": 84}, "structure": {"cell": {"a": 5.056, "b": 7.07, "c": 14.87}, "sites": [["Ca", "2a", 0, 0, 0], ["Ca", "4i", 0, 0, 0.3254], ["Ca", "4j", 0.5, 0, 0.1646], ["Au", "4h", 0, 0.2268, 0.5], ["Au", "8l", 0, 0.2754, 0.1516], ["Zn", "2d", 0.5, 0, 0.5]], "relaxed_in": "r²SCAN", "before_relaxation": {"source": "a calculated one from the Alexandria database", "space_group": "C2/m", "cell": {"a": 15.7, "b": 7.217, "c": 5.1, "beta": 107.98}, "sites": [["Ca", "2a", 0, 0, 0], ["Ca", "4i", 0.1682, 0, 0.6683], ["Ca", "4i", 0.3346, 0, 0.328], ["Au", "4h", 0, 0.2544, 0.5], ["Au", "8j", 0.1566, 0.2659, 0.1637], ["Zn", "2b", 0, 0.5, 0]]}}, "notes_on_the_results": {"notes": ["DFT reaches this structure both by itself and after a learned potential has taken the relaxation's first steps. No distortion of lower symmetry was looked for, except any that an order of spins or orbitals brings, so the crystal may be unstable against one.", "The crystal's relaxation began in space group C2/m with 12 atoms in the primitive cell, and ended within 0.03 Å of the higher symmetry of space group Immm.", "No lower state came from starting with parallel or opposed spins."]}, "run_times": {"relaxation_and_ground_state": ["The learned potential PET-MAD, first guess at the structure, which DFT may not use (12 atoms): 13 s on 4 vCPUs (AMD EPYC).", "r²SCAN single point, 3 runs (12 atoms): from 15 s (135 k-points, light settings) to 30 s (48 k-points, spin-polarised) on 4 vCPUs, summing to 72 s.", "r²SCAN single point, 8 runs (12 atoms, 135 k-points, spin-polarised, light settings): 7 to 16 s each on 16 vCPUs, summing to 81 s.", "r²SCAN relaxation, 4 runs (12 atoms): from 6 s (60 k-points, 5 steps) to 36 s (360 k-points, 5 steps) on 16 vCPUs, summing to 95 s.", "r²SCAN single point with band energies (12 atoms, 200 k-points, bands at 273 k-points): 15 s on 16 vCPUs (AMD EPYC).", "r²SCAN single point with density of states (12 atoms, 75 k-points, 600-point k-mesh for the density of states): 11 s on 16 vCPUs (AMD EPYC).", "r²SCAN+SOC single point with density of states (12 atoms, 75 k-points, 600-point k-mesh for the density of states): 50 s on 16 vCPUs (AMD EPYC).", "Together these used 73 vCPU-minutes."]}}